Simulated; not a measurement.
{"formula": "PdAs2O6", "space_group": "P-31m", "property": "electronic permittivity and Born charges", "method": {"name": "HSE06 perturbation theory, with the ions held, on the structure from r²SCAN, in its magnetic order", "program": "dft", "known_error": "In our tests of HSE06 on 15 magnetic insulators, beside four in which it gave no value or didn't finish, the electronic permittivity was typically 6% from the measured one, and no crystal's mean error was much over 10%, except in two compounds of Eu, whose values were 20 and 51% too high, but no tested crystal had a moment on a 4d or 5d metal."}, "notes": ["The indices and the reflectance, at normal incidence, hold well below the gap and above the vibrations, and the polarisability is by Clausius and Mossotti's relation. A single permittivity is a mean over directions, and the single index and the reflectance follow from the mean electronic permittivity. The principal indices are listed lowest first, and the birefringence is their spread.", "Tensors have x along a and y in the plane of a and b, and a Born tensor is that of the atom at its site's listed position, with a row for each direction of the field.", "The structure's stability wasn't tested in HSE06.", "The remaining notes are on the crystal's structure and ground state.", "r²SCAN can choose the wrong magnetic order, or give one to a crystal that really has none."], "caution": "The crystal's structure or ground state is in some doubt; see the notes after the results.", "structure": {"cell": {"a": 4.842, "c": 4.688}, "sites": [["Pd", "1a", 0, 0, 0], ["As", "2d", "1/3", "2/3", 0.5], ["O", "6k", 0.3719, 0, 0.2838]], "relaxed_in": "r²SCAN", "starting_structure": "a calculated one from the Materials Project"}, "values": {"electronic_permittivity": 4.47, "refractive_index": 2.11, "principal_refractive_indices": [2.094, 2.125, 2.125], "birefringence": 0.031, "reflectance_below_the_gap": 0.128, "electronic_polarisability_Å3_per_formula_unit": 12.2, "electronic_permittivity_tensor": [[4.52, 0, 0], [0, 4.52, 0], [0, 0, 4.39]], "born_charges_e": [{"site": "Pd", "mean": 2.63, "tensor": [[2.41, 0, 0], [0, 2.41, 0], [0, 0, 3.06]]}, {"site": "As", "mean": 4.61, "tensor": [[5.07, 0, 0], [0, 5.07, 0], [0, 0, 3.7]]}, {"site": "O", "mean": -1.97, "tensor": [[-1.87, 0, -0.69], [0, -2.31, 0], [-0.67, 0, -1.74]]}]}, "ground_state": {"method": "r²SCAN", "program": "dft", "energy_above_hull_meV_per_atom": 0, "magnetic_order": "antiferromagnetic"}, "notes_on_the_results": {"notes": ["The remaining notes are on the crystal's structure and ground state.", "Without a U, the gap in r²SCAN of a compound with moments on an open d shell can be several times too narrow."]}, "run_times": {"this_property": ["HSE06 single point (18 atoms, 32 k-points, spin-polarised): 44 s on 16 vCPUs (AMD EPYC).", "HSE06 DFPT permittivity and Born charges with their ground state (18 atoms, 32 k-points, spin-polarised): 7.2 min on 16 vCPUs (AMD EPYC).", "Together these used 2.1 vCPU-hours."]}}